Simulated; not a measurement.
{"formula": "LaCrO3", "space_group": "Pm-3m", "property": "effective masses", "method": {"name": "r²SCAN+U without spin–orbit coupling or phonons, as the bare bands' conductivity masses, averaged over each edge's carriers at 300 K", "program": "The DFT code and BoltzTraP2 26.3.1"}, "notes": ["The distance to the next band is the least at one k-point, among the states within 0.1 eV of the edge.", "The moments are held in their order, which a real crystal may have lost at 300 K. Another order, even of nearly the same energy, can halve or double a heavy mass.", "These masses can depend strongly on the U, and with the same U two codes differed by a quarter in one of our tests. Real carriers in such a crystal may hop as small polarons, which are left out.", "The remaining notes are on the crystal's structure and ground state.", "A real form can lie above another if it is made at high pressure or temperature. DFT can also misrank two forms, as r²SCAN puts rutile above anatase, and hcp Co above bcc.", "In our tests on oxides, the gap in r²SCAN with a U missed measured ones by 0.5 eV on average, and was about as often too wide as too narrow.", "r²SCAN+U can choose the wrong magnetic order, or give one to a crystal that really has none."], "caution": "Some of these results are doubtful; see the notes after them.", "structure": {"cell": {"a": 3.875}, "sites": [["La", "1a", 0, 0, 0], ["Cr", "1b", 0.5, 0.5, 0.5], ["O", "3c", 0, 0.5, 0.5]], "relaxed_in": "r²SCAN+U (U = 1 eV on Cr)", "starting_structure": "a calculated one from the Materials Project"}, "values": {"electron_mass_mₑ": 0.65, "electron_density_of_states_mass_mₑ": 0.99, "effective_density_of_conduction_states_at_300_K_per_cm3": 2.5e+19, "distance_to_the_next_conduction_band_of_its_spin_eV": 0.0, "hole_mass_mₑ": 3.2, "hole_density_of_states_mass_mₑ": 14, "effective_density_of_valence_states_at_300_K_per_cm3": 1.3e+21, "distance_to_the_next_valence_band_of_its_spin_eV": 0.0}, "ground_state": {"method": "r²SCAN+U", "program": "dft", "energy_above_hull_meV_per_atom": 40, "magnetic_order": "antiferromagnetic"}, "notes_on_the_results": {"notes": ["Two bands of one spin meet at the conduction bottom.", "Two bands of one spin meet at the valence top.", "The magnetic cell is twice as large as the crystal's primitive cell. That folds the bands, so the next band can be the same one, brought from another wavevector.", "The remaining notes are on the crystal's structure and ground state.", "The crystal lies 40 meV per atom above another structure of this formula, a measured one (COD 2104121) in space group Pnma."], "on_the_method": {"known_error": "We have no test on magnets or on bands as narrow as its holes', whose masses depend strongly on the functional and the U, and whose real carriers often hop as small polarons."}}, "run_times": {"this_property": ["r²SCAN+U single point with band energies (10 atoms, 7×7×7 k-mesh, bands at 22 k-points, spin-polarised): 10 s on 4 vCPUs (AMD EPYC).", "r²SCAN+U single point with band energies, 4 runs (10 atoms, 7×7×7 k-mesh, spin-polarised): from 6 s (bands at 136 k-points) to 17 s (bands at 320 k-points) on 16 vCPUs, summing to 48 s.", "BoltzTraP2, band interpolation and Boltzmann transport (10 atoms, 10 bands, 359 irreducible k-points): 10 s on 4 vCPUs (Intel Xeon).", "Together these used 14 vCPU-minutes."]}}